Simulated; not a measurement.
{"formula": "Cs2CdU3S8", "space_group": "R3m", "property": "magnetic ground state among collinear orders", "method": {"name": "r²SCAN+rVV10", "program": "dft", "known_error": "On compounds of Ce, Yb and the actinides in our tests, it told rightly whether a magnet has a net moment or is an antiferromagnet in 29 of 41, and gave moments to 30 of 43 that have no magnetic order. Its competing phases and elements may have used any of our builds. Put on one zero, their energies agreed within 0.13 meV per atom in nine of ten, but about one magnetic run in fifty ended in another state."}, "notes": ["The moments are spins alone, and a site's is that within a sphere whose radius is about 0.4 of its atom's shortest bond.", "A label such as S1 counts that element's sites, in the structure's order.", "The values with spin–orbit coupling rest on a further run, with no atom moved and the spins started along c. All the others leave it out. A small change in an actinide's spin doesn't show that the coupling matters little.", "A partly filled 5f shell has several states in r²SCAN, and a calculation can end in one that is up to 0.1 eV per atom above the lowest, with another gap and another ranking of the magnetic orders.", "The moments on uranium are the spins alone, without the orbital moment, which opposes the spin and is usually as large or larger. The real moments on uranium, and their order, may be quite different, or they may vanish.", "r²SCAN puts the filled 5f levels of uranium too high and the empty ones too low, so the real gap may be much wider than r²SCAN's."], "caution": "Some of these results are doubtful; see the notes after them.", "values": {"magnetic_order": "ferromagnetic", "kind_of_order_is_decided_in_this_method": false, "net_moment_μB_per_formula_unit": 6.0, "magnetisation_T": 0.15, "site_moments_μB": {"U": 1.92, "S1": -0.07, "S2": -0.07, "S3": -0.06, "S4": -0.07}, "with_spin_orbit": {"sizes_of_spin_moments_μB": {"U": 1.78}, "net_spin_moment_μB_per_formula_unit": 5.66}, "without_it_on_the_same_k_points": {"sizes_of_spin_moments_μB": {"U": 1.92}, "net_spin_moment_μB_per_formula_unit": 6.0}}, "structure": {"cell": {"a": 7.996, "c": 25.49}, "sites": [["Cs", "3a", 0, 0, 0], ["Cs", "3a", 0, 0, 0.3482], ["Cd", "3a", 0, 0, 0.5085], ["U", "9b", 0.1654, 0.8346, 0.8321], ["S", "3a", 0, 0, 0.2194], ["S", "3a", 0, 0, 0.7751], ["S", "9b", 0.1631, 0.8369, 0.1097], ["S", "9b", 0.1724, 0.8276, 0.5575]], "relaxed_in": "r²SCAN+rVV10", "starting_structure": "a calculated one from the Alexandria database"}, "ground_state": {"method": "r²SCAN+rVV10", "program": "dft", "energy_above_hull_meV_per_atom": 43}, "notes_on_the_results": {"notes": ["By their coarse meshes of k-points, the list's energies can be several meV off.", "The magnetic order is undecided, since the lowest states are too close to rank with confidence. One of them has opposed spins and no net moment, and the values are for another.", "This is the lowest state found from seven collinear starts. The list's distances and energies, per U, are from rougher runs with fewer k-points, on the structure relaxed from parallel spins. With the full k-points, and relaxed only where that promised a gain, the best other state lies within 0.1 meV per U of it. The list leaves out further states, from +67 up."]}}